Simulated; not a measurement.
{"series": "Capture at the levels of S_O–Si_Ga in β-Ga₂O₃", "what_changes": "the charge", "about": "These values are gathered from the members' own records, and the series may have further members that aren't given here. A pair of members is compared in the methods that have both. The methods disagree on it if two put it in opposite orders, each by more than any stated margin, and it's otherwise too close to tell if one is within that margin. Signs are counted likewise. A percentage is null where the mean size is within the margin. Agreement between methods doesn't show that they're right.", "quantities": [{"quantity": "the level above the valence band, in eV", "methods_and_checks": ["DFT, in supercells of 120 to 224 sites, with the screened hybrid HSE06, r²SCAN with 1/ε∞ of exact exchange (DD-r²SCAN), the middle-range hybrid HISS and plain r²SCAN. Each has its own band edges and its own curves, along the line between the two charges' minima. A small v is a vacancy. HSE06's levels passed their lab check, missing 55 measured ones, mostly in Si, Ge and GaN, by 0.13 eV on average (10% of the gap), while HISS's and r²SCAN's failed it. HSE06's differences within a host missed by 0.14 eV, nearly their own mean size, its only three in oxides were about 0.4 eV too shallow, and no gate oxide or silicon nitride was checked."], "members": [{"member": "(+3/+2)", "note": "It lies on site 1 of Ga's 2 kinds (4 O at a mean 1.84 Å in the crystal) and site 1 of O's 3 kinds (3 Ga at a mean 1.91 Å in the crystal). +2 is never the stable charge. Its own record has further notes. The search for starts, in HSE06 or r²SCAN, met a state well under its own lowest S_O–Si_Ga(+3), at this charge or another, in which the host had rearranged further or another defect had formed. That state wasn't taken as a start.", "HSE06": 1.74, "DD-r²SCAN": 2.35, "HISS": 2.48, "r²SCAN": 0.59}, {"member": "(+2/+1)", "note": "It lies on site 1 of Ga's 2 kinds (4 O at a mean 1.84 Å in the crystal) and site 1 of O's 3 kinds (3 Ga at a mean 1.91 Å in the crystal). +2 is never the stable charge. Its own record has further notes. It's outside the gap in r²SCAN.", "HSE06": 0.66, "DD-r²SCAN": 1.28, "HISS": 1.14, "r²SCAN": -0.04}], "agreement": {"margin": 0.03, "all methods": {"on_each_pair's_order": {"disagree": 0}}, "DD-r²SCAN against HSE06": {"on_each_member's_sign": {"disagree": 0}, "on_each_pair's_order": {"disagree": 0}, "mean_difference": 0.615, "mean_absolute_difference_as_percent_of_the_mean_size": 51.2, "mean_absolute_difference_in_changes_between_members_as_percent_of_their_mean_size": 0.9}, "HISS against HSE06": {"on_each_member's_sign": {"disagree": 0}, "on_each_pair's_order": {"disagree": 0}, "mean_difference": 0.61, "mean_absolute_difference_as_percent_of_the_mean_size": 50.8, "mean_absolute_difference_in_changes_between_members_as_percent_of_their_mean_size": 24.1}, "r²SCAN against HSE06": {"on_each_pair's_order": {"disagree": 0}, "mean_difference": -0.925, "mean_absolute_difference_as_percent_of_the_mean_size": 77.1, "mean_absolute_difference_in_changes_between_members_as_percent_of_their_mean_size": 41.7}}}, {"quantity": "the mean of the two charges' relaxation energies, in eV", "methods_and_checks": ["DFT, in supercells of 120 to 224 sites, with the screened hybrid HSE06, r²SCAN with 1/ε∞ of exact exchange (DD-r²SCAN), the middle-range hybrid HISS and plain r²SCAN. Each has its own band edges and its own curves, along the line between the two charges' minima. A small v is a vacancy. These missed their lab check: 20 in HSE06, mostly in GaN, were too large by 0.17 eV on average (53% of their mean), as an offset and not a factor, though changes within a host were good to 28%."], "members": [{"member": "(+3/+2)", "note": "It lies on site 1 of Ga's 2 kinds (4 O at a mean 1.84 Å in the crystal) and site 1 of O's 3 kinds (3 Ga at a mean 1.91 Å in the crystal). +2 is never the stable charge. Its own record has further notes. HSE06's, DD-r²SCAN's, HISS's and r²SCAN's rest on an extended curve. In r²SCAN the relaxation energy of S_O–Si_Ga(+3) is from a calculated point that the curves leave out, where the carrier has partly spread.", "HSE06": 2.57, "DD-r²SCAN": 2.82, "HISS": 3.02}, {"member": "(+2/+1)", "note": "It lies on site 1 of Ga's 2 kinds (4 O at a mean 1.84 Å in the crystal) and site 1 of O's 3 kinds (3 Ga at a mean 1.91 Å in the crystal). +2 is never the stable charge. Its own record has further notes. r²SCAN's rests on an extended curve.", "HSE06": 1.11, "DD-r²SCAN": 1.19, "HISS": 1.21, "r²SCAN": 0.82}]}, {"quantity": "the classical barrier to capturing an electron, in eV, where the level is in the gap and the curves give one under 2.5", "methods_and_checks": ["DFT, in supercells of 120 to 224 sites, with the screened hybrid HSE06, r²SCAN with 1/ε∞ of exact exchange (DD-r²SCAN), the middle-range hybrid HISS and plain r²SCAN. Each has its own band edges and its own curves, along the line between the two charges' minima. A small v is a vacancy. These missed their lab check: half of 16 in HSE06 were 0.12 to 2.3 eV where the measured activation energy is under 0.09, so a high one doesn't show that the real capture is slow."], "members": [{"member": "(+3/+2)", "note": "It lies on site 1 of Ga's 2 kinds (4 O at a mean 1.84 Å in the crystal) and site 1 of O's 3 kinds (3 Ga at a mean 1.91 Å in the crystal). +2 is never the stable charge. Its own record has further notes. HSE06's, DD-r²SCAN's, HISS's and r²SCAN's rest on an extended curve.", "HSE06": 0.0, "DD-r²SCAN": 0.04, "HISS": 0.0, "r²SCAN": 0.0}, {"member": "(+2/+1)", "note": "It lies on site 1 of Ga's 2 kinds (4 O at a mean 1.84 Å in the crystal) and site 1 of O's 3 kinds (3 Ga at a mean 1.91 Å in the crystal). +2 is never the stable charge. Its own record has further notes. DD-r²SCAN's and HISS's rest on an extended curve."}]}, {"quantity": "the classical barrier to capturing a hole, in eV, where the level is in the gap and the curves give one under 2.5", "methods_and_checks": ["DFT, in supercells of 120 to 224 sites, with the screened hybrid HSE06, r²SCAN with 1/ε∞ of exact exchange (DD-r²SCAN), the middle-range hybrid HISS and plain r²SCAN. Each has its own band edges and its own curves, along the line between the two charges' minima. A small v is a vacancy. These missed their lab check: half of 16 in HSE06 were 0.12 to 2.3 eV where the measured activation energy is under 0.09, so a high one doesn't show that the real capture is slow."], "members": [{"member": "(+3/+2)", "note": "It lies on site 1 of Ga's 2 kinds (4 O at a mean 1.84 Å in the crystal) and site 1 of O's 3 kinds (3 Ga at a mean 1.91 Å in the crystal). +2 is never the stable charge. Its own record has further notes.", "DD-r²SCAN": 0.06, "HISS": 0.09}, {"member": "(+2/+1)", "note": "It lies on site 1 of Ga's 2 kinds (4 O at a mean 1.84 Å in the crystal) and site 1 of O's 3 kinds (3 Ga at a mean 1.91 Å in the crystal). +2 is never the stable charge. Its own record has further notes.", "HSE06": 0.02, "DD-r²SCAN": 0.04, "HISS": 0.01}]}]}